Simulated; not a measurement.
{"formula": "KMgAuTe2", "space_group": "Cmme", "property": "Bader charges", "method": {"name": "r²SCAN+rVV10, with Bader's analysis of the density", "program": "our DFT code", "known_error": "In our tests on over 100 crystals, our DFT code's and VASP's mean charges of an element differed by 0.01 e in the median, and by about 0.3 e at most, in perchlorates, where our DFT code's match a calculation with all the electrons."}, "notes": ["A Bader charge is not an oxidation state: in a salt it's usually smaller, and in an alloy it also counts how the atoms share the space.", "Our own script averages the atoms' charges, and gives any maximum of the density on a bond between two like atoms of a non-metal or metalloid to those atoms.", "The values leave out spin–orbit coupling.", "The remaining notes are on the crystal's structure and ground state.", "The gap in r²SCAN+rVV10 is typically 20 to 30% too narrow, by our tests.", "With spin–orbit coupling a gap in r²SCAN+rVV10 is usually too narrow, so it needn't be nearer the real one than the gap without."], "structure": {"cell": {"a": 6.665, "b": 15.199, "c": 6.339}, "sites": [["K", "4g", 0, 0.25, 0.2796], ["Mg", "4a", 0.25, 0, 0], ["Au", "4d", 0, 0, 0.5], ["Te", "8m", 0, 0.1212, 0.7858]], "relaxed_in": "r²SCAN+rVV10", "starting_structure": "a calculated one from the Alexandria database"}, "values": {"mean_charges_e": {"K": 0.84, "Mg": 1.61, "Au": -0.33, "Te": -1.06}, "mean_basin_volumes_Å3": {"K": 24.3, "Mg": 7.2, "Au": 30.8, "Te": 49.1}}, "ground_state": {"method": "r²SCAN+rVV10", "program": "our DFT code", "energy_above_hull_meV_per_atom": 37, "magnetic_order": "none"}, "run_times": {"this_property": ["Our DFT code, r²SCAN+rVV10 single point with Bader charges (10 atoms, 120 k-points): 51 s on 4 vCPUs (Intel Xeon)."]}}